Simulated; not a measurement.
{"formula": "Ba3Sr4(BO3)3F5", "space_group": "P6_3mc", "property": "lattice thermal conductivity", "of": {"temperature_K": 300}, "method": {"name": "harmonic phonons by finite displacements in r²SCAN", "program": "Our DFT code for the forces and phonopy 4.13 for the interpolation, with our own scripts for the force constants and sums", "known_error": "In our tests of r²SCAN, 11 of 136 crystals with a measured structure had an imaginary mode, and in 7 crystals whose lowest mode was at 20i to 73i cm⁻¹, VASP's lay within 9 cm⁻¹ of it."}, "notes": ["The remaining notes are on the crystal's structure and ground state.", "The gap in r²SCAN is typically 20 to 30% too narrow, by our tests."], "caution": "Some of these results are doubtful; see the notes after them.", "structure": {"cell": {"a": 10.732, "c": 7.048}, "sites": [["Ba", "6c", 0.1409, 0.8591, 0], ["Sr", "2b", "1/3", "2/3", 0.2306], ["Sr", "6c", 0.4642, 0.5358, 0.6581], ["B", "6c", 0.1889, 0.8111, 0.4383], ["O", "6c", 0.1657, 0.8343, 0.6241], ["O", "12d", 0.0906, 0.402, 0.3444], ["F", "2a", 0, 0, 0.3993], ["F", "2b", "1/3", "2/3", 0.579], ["F", "6c", 0.4223, 0.5777, -0.0169]], "relaxed_in": "r²SCAN", "starting_structure": "a measured one from the Crystallography Open Database"}, "values": {"conductivity_W_per_m_K": null}, "ground_state": {"method": "r²SCAN", "program": "our DFT code", "energy_above_hull_meV_per_atom": 0, "magnetic_order": "none"}, "notes_on_the_results": {"notes": ["No conductivity was calculated, since the Boltzmann equation needs every phonon to be real.", "There are imaginary modes at 4 of the 4 wavevectors that were calculated. The lowest calculated mode is 93i cm⁻¹ at Γ. It has 73% of its kinetic energy on F and 21% on O, and moves the atoms mostly perpendicular to c. F moves furthest. So the crystal would distort at 0 K, unless zero-point motion prevents it. Heat can make such a structure stable, which harmonic phonons can't show.", "The remaining notes are on the crystal's structure and ground state.", "The crystal's relaxation moved far from the starting structure."]}, "run_times": {"this_property": ["Our DFT code, r²SCAN single point, 130 runs: from 53 s (48 atoms, 48 k-points) to 3.1 min (96 atoms, 24 k-points) on 16 vCPUs (AMD EPYC), summing to 3.6 h.", "Our DFT code, r²SCAN DFPT permittivity and Born charges with their ground state (48 atoms, 36 k-points, further k-points of its own for the field's response): 59 s on 16 vCPUs (AMD EPYC).", "phonopy, phonon spectrum and thermal properties from given force constants (48 atoms): 8 s on 4 vCPUs (AMD EPYC).", "phonopy, phonon density of states from given force constants (48 atoms): 3 s on 4 vCPUs (AMD EPYC).", "Together these used 58 vCPU-hours."]}}